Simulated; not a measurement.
{"formula": "Sc2NiOs3", "space_group": "R-3m", "property": "Bader charges", "method": {"name": "r²SCAN, with Bader's analysis of the density", "program": "our DFT code", "known_error": "In our tests on over 100 crystals, our DFT code's and VASP's mean charges of an element differed by 0.01 e in the median, and by about 0.3 e at most, in perchlorates, where our DFT code's match a calculation with all the electrons."}, "notes": ["A Bader charge is not an oxidation state: in a salt it's usually smaller, and in an alloy it also counts how the atoms share the space.", "Our own script averages the atoms' charges, and gives any maximum of the density on a bond between two like atoms of a non-metal or metalloid to those atoms.", "Electrons between the atoms, as in an electride, count as an atom's unless the density has a maximum there.", "The values leave out spin–orbit coupling."], "structure": {"cell": {"a": 5.115, "c": 12.531}, "sites": [["Sc", "6c", 0, 0, 0.377], ["Ni", "3a", 0, 0, 0], ["Os", "9d", 0.5, 0, 0.5]], "relaxed_in": "r²SCAN", "starting_structure": "a calculated one from the Alexandria database"}, "values": {"mean_charges_e": {"Sc": 1.61, "Ni": -0.35, "Os": -0.96}, "mean_basin_volumes_Å3": {"Sc": 10.4, "Ni": 13.3, "Os": 20.2}}, "ground_state": {"method": "r²SCAN", "program": "our DFT code", "energy_above_hull_meV_per_atom": 0, "magnetic_order": "none"}, "run_times": {"this_property": ["Our DFT code, r²SCAN single point with Bader charges (6 atoms, 1,024 k-points): 26 s on 4 vCPUs (Intel Xeon)."]}}